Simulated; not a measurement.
{"formula": "Bi2ZnF8", "space_group": "C2/m", "property": "refractive index and optical absorption", "method": {"name": "r²SCAN by independent particles, moved to HSE06's gap, without excitons, local fields, phonons or spin–orbit coupling", "program": "dft", "known_error": "In our tests on 54 crystals with direct gaps over 1.2 eV, it missed the refractive index measured below the gap by 3% on average, while Abbe numbers were about a quarter too high, and absorption near the edge was often only half the measured."}, "notes": ["If p, d or f levels of Bi form a band edge, spin–orbit coupling mixes them, which can brighten a weak or forbidden transition, though not one that parity forbids, and can shrink the spread between polarisations.", "The onsets share the error of HSE06's gap. In our tests on 56 compounds of Tl, Pb or Bi, HSE06 without spin–orbit coupling missed the measured gap by 0.5 eV on average, and was usually too wide.", "Coordinates of k are in the reciprocal axes of the conventional cell.", "The remaining notes are on the crystal's structure and ground state.", "Without spin–orbit coupling, the gap in r²SCAN of a compound of Pb, Bi or Po can be far wider than the real one, as it is in PbTe and Bi₂Te₃.", "With spin–orbit coupling a gap in r²SCAN is usually too narrow, so it needn't be nearer the real one than the gap without."], "caution": "Some of these results are doubtful; see the notes after them.", "structure": {"cell": {"a": 9.821, "b": 7.3, "c": 4.714, "beta": 109.96}, "sites": [["Bi", "4i", 0.3223, 0, 0.6485], ["Zn", "2a", 0, 0, 0], ["F", "4i", 0.1286, 0, 0.7573], ["F", "4i", 0.4107, 0, 0.1607], ["F", "8j", 0.1421, 0.1887, 0.2618]], "relaxed_in": "r²SCAN", "starting_structure": "a calculated one from the Alexandria database"}, "values": {"refractive_index_at_long_wavelengths": 1.7, "electronic_permittivity": 2.9, "refractive_index_at_589_nm": 1.73, "refractive_index_at_589_nm_by_polarisation": {"at 7° from c": 1.72, "along b": 1.72, "nearly perpendicular to the bc plane": 1.74}, "birefringence_at_long_wavelengths": 0.023, "birefringence_at_589_nm": 0.022, "abbe_number": 43, "onset_of_direct_absorption_at_1_per_μm_eV": 6.31, "onset_above_band_gap_eV": 0.25, "onset_of_direct_absorption_at_10_per_μm_eV": 6.63, "direct_absorption_at_589_nm_per_μm": 0, "efficiency_of_an_ideal_solar_cell_0.5_μm_thick_by_direct_absorption_percent": 0.0}, "ground_state": {"method": "r²SCAN", "program": "dft", "energy_above_hull_meV_per_atom": 25, "magnetic_order": "none"}, "notes_on_the_results": {"notes": ["Every transition is moved up by 1.01 eV, which makes the least direct gap 6.24 eV, as in HSE06. The band gap in HSE06 is 6.06 eV, and without phonons nothing is absorbed between the two.", "The transition across r²SCAN's least direct gap, at the zone-boundary point k = (0.5, 0.5, −0.5), is forbidden or nearly so: its Kane energy 2|p|²/m is under 0.01 eV. The first transition at that point whose mean Kane energy is 1 eV or more lies 0.50 eV higher.", "Some polarisation reaches 1 per μm at 6.28 eV, and at 6.39 eV all of them do, a spread of 0.11 eV. The first polarisation lies at 47° from a and the last at 27° from c, 90° apart.", "Up to 13 eV, the mean ε₂, smoothed, has peaks of 2.6 at 6.9 eV, 4.1 at 7.7 eV and 4.4 at 8.7 eV.", "Spin–orbit coupling, which is left out, narrows the least direct gap by 0.81 eV, and may move the onsets by as much."]}, "run_times": {"this_property": ["HSE06 single point with band energies (11 atoms, 36 k-points, bands at 6 k-points): 16 s on 16 vCPUs (AMD EPYC).", "r²SCAN single point with independent-particle optics, 2 runs (11 atoms, 120 k-points): 16 s (1 k-point for the optics, 22 empty bands) and 6.3 min (35 empty bands) on 4 vCPUs (AMD EPYC).", "Together these used 31 vCPU-minutes."]}}